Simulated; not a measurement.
{"formula": "LaP", "space_group": "Fm-3m", "property": "relaxed structure and ground state", "method": {"name": "PBEsol", "program": "dft", "in_general": "The crystal is relaxed with density functional theory in a plane-wave PAW code, using PBEsol, a GGA functional, with spin. DFT starts from a learned potential's guess (PET-MAD or PET-OMat) where that lies near the starting structure, and from the starting structure too where the guess goes far. A few collinear magnetic orders are tried wherever a moment survives, and the relaxation keeps the starting symmetry unless such an order lowers it. All this is at 0 K, for perfectly ordered crystals, without zero-point energy, spin–orbit coupling, a Hubbard U or long-range dispersion forces."}, "values": {"volume_Å3_per_atom": 26.71, "density_g_per_cm3": 5.28, "formation_energy_eV_per_atom": -1.561, "band_gap_eV": 0.0, "magnetic_order": "none"}, "structure": {"cell": {"a": 5.978}, "sites": [["La", "4a", 0, 0, 0], ["P", "4b", 0.5, 0.5, 0.5]], "relaxed_in": "PBEsol", "starting_structure": "a measured one from the Crystallography Open Database", "before_relaxation": {"space_group": "Fm-3m", "cell": {"a": 6.025}, "sites": [["La", "4a", 0, 0, 0], ["P", "4b", 0.5, 0.5, 0.5]]}}, "measured": ["Measured at an unlisted temperature: a = 6.025 Å (Meng and Ren, Journal of Solid State Chemistry 95, 346, 1991; COD 1538844). The relaxed volume is 2.3% smaller."], "notes_on_the_results": {"notes": ["Relaxed LaP: space group Fm-3m, 2 atoms in the primitive cell, 26.71 Å³ per atom, 5.28 g/cm³", "Neighbours: La has 6 P at 2.99 Å [LaP₆ octahedron]. P has 6 La at 2.99 Å.", "Formation energy: −1.561 eV per atom, from double hcp La (space group P6_3/mmc) and black P (space group Cmce; measured enthalpies usually start from red P or else from white P, which lies higher).", "Magnetism: no moments. No lower state came from starting with parallel spins.", "Band gap (PBEsol): none, as the valence and conduction bands overlap, by at least 0.22 eV. The density of states at the Fermi level, averaged over about 0.1 eV, is 0.08 per eV per atom."]}, "run_times": {"this_calculation": ["PBEsol single point, 4 runs (2 atoms): from 1 s (1,024 k-points, light settings) to 2 s (1,024 k-points, spin-polarised, light settings) on 4 vCPUs (AMD EPYC), summing to 7 s.", "PBEsol relaxation, 2 runs (2 atoms): 4 s (12×12×12 k-mesh, 5 steps) and 5 s (16×16×16 k-mesh, 4 steps) on 4 vCPUs (AMD EPYC).", "PBEsol single point with band energies, 4 runs (2 atoms, 9×9×9 k-mesh): from 1 s (bands at 8 k-points) to 2 s (bands at 414 k-points) on 4 vCPUs (AMD EPYC), summing to 6 s.", "Together these used 88 vCPU-seconds."]}}